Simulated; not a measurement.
{"formula": "Ca2Mg3Pt2Ga", "space_group": "Cm", "property": "optical response and colour of a metal", "method": {"name": "r²SCAN", "program": "dft", "known_error": "In our tests on 21 metals, its reflectance near 633 nm missed the measured one by 4 percentage points in the median, but by 19 to 28 in copper, TiN and AuAl₂, and in an earlier test by 38 in VN."}, "notes": ["The spectrum is that of independent particles, without local fields or spin–orbit coupling. The free electrons' damping isn't calculated, but taken as 0.1 eV. The transitions between bands are smeared by 0.1 eV, and their lifetimes, which would smooth peaks and dips, are left out.", "A reflectance is a flat surface's at normal incidence, and the colour is that of its mirror reflection in daylight. They and ε are means over polarisations. The film is free-standing and has that mean ε, and the sunlight is AM1.5G. The sphere is far smaller than the wavelength, and a value for a range is a mean over photon energy. The dip is the lowest clear local minimum from 390 to 750 nm, and its place is only rough.", "The lowest plasmon is taken as the first energy at which ε₁ rises through zero with an ε₂ under 2, or under 5 if that zero is sharp. The strongest peak of energy loss can lie far higher. Over 8 eV ε₁ often grazes zero, so the plasmon can be many eV wide, and another zero could have counted. Its energy hasn't been tested against measurement."], "values": {"unscreened_plasma_energy_of_free_electrons_eV": 4.1, "least_unscreened_plasma_energy_over_polarisations_eV": 2.68, "polarisation_of_plasmon_and_onset": "in the direction in which the crystal conducts best", "lowest_plasmon_eV": 10.09, "interband_onset_eV": null, "reflectance_percent": {"450 nm": 53, "550 nm": 55, "633 nm": 66, "650 nm": 66}, "permittivity_at_633_nm": {"ε1": -9.6, "ε2": 11}, "dip_in_reflectance": {"wavelength_nm": 410, "reflectance_percent": 46}, "interband_ε2": {"0.5 eV": 103, "0.75 eV": 55, "1 eV": 31, "1.25 eV": 21, "1.5 eV": 18, "2 eV": 10, "3 eV": 7.4, "5 eV": 3.4}, "plasmonic_quality_−ε1/ε2_at_633_nm": 0.86, "colour_CIELAB": {"L*": 80, "a*": 5, "b*": 5, "C*": 7}, "sunlight_absorbed_by_an_opaque_piece_percent": 33, "daylight_through_a_10_nm_film_percent": 39, "width_of_hyperbolic_range_eV": 0.0, "absorption_of_a_small_sphere_in_water_um2_per_um3": {"400 to 700 nm": 27, "700 to 1350 nm": 5.2}, "mean_interband_ε2_from_800_to_2500_nm": 40}, "structure": {"cell": {"a": 10.462, "b": 4.212, "c": 7.891, "beta": 90.87}, "sites": [["Ca", "2a", 0, 0, 0], ["Ca", "2a", 0.1186, 0, 0.5258], ["Mg", "2a", 0.3989, 0, 0.3151], ["Mg", "2a", 0.4024, 0, 0.7027], ["Mg", "2a", 0.7179, 0, 0.1989], ["Pt", "2a", 0.2803, 0, 0.9964], ["Pt", "2a", 0.8299, 0, 0.5176], ["Ga", "2a", 0.7169, 0, 0.8163]], "relaxed_in": "r²SCAN", "starting_structure": "a calculated one from the Open Quantum Materials Database"}, "ground_state": {"method": "r²SCAN", "program": "dft", "energy_above_hull_meV_per_atom": 32, "magnetic_order": "none"}, "notes_on_the_results": {"notes": ["The free electrons' plasma energy is 4.10 eV (4.7 at 4° from c, 4.6 along b and 2.7 nearly perpendicular to the bc plane). The plasmon is given for light polarised in the direction in which the crystal conducts best. With the transitions between bands, the lowest plasmon lies at 10.09 eV, where that polarisation's ε₁ rises through zero and ε₂, with the free electrons' part, is 1.2.", "For light polarised in the direction in which the crystal conducts best, the ε₂ of the transitions between bands is already over 1 at 0.3 eV, the lowest energy that is looked at, so no onset is given. A clear window, in which it stays under 1 just above the plasmon, is looked for only where the plasmon lies under 5 eV.", "At 633 nm, by axis, ε is −13 + 16i along b, −11 + 8.2i nearly perpendicular to the ab plane and −5.1 + 9.8i at 7° from a. Depending on the polarisation, the reflectance runs from 55 to 72%, a contrast of 16 points by the unrounded values.", "The absorption of a small sphere of it in water has no strong, clear peak between 0.5 and 5 eV, but rises to 108 μm² per μm³ by 5 eV. The sphere's plasmon needs ε₁ near −3.5 and a small ε₂.", "From 5.39 eV to 5.91 eV, ε₁ is negative for one polarisation and positive for another, and that is the widest of several such stretches. But to count as hyperbolic it has to be larger in size than ε₂ in both, and no such range is 0.05 eV wide. Within that stretch it comes nearest at 5.52 eV, where ε is −1.8 + 3.2i nearly perpendicular to the ab plane and 0.26 + 3.7i at 9° from a."]}, "run_times": {"this_property": ["r²SCAN single point with independent-particle optics (8 atoms, 360 k-points, 122 bands, k·p interpolation between the k-points): 3.7 min on 4 vCPUs (AMD EPYC)."]}}